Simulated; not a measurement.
{"formula": "Hf3TiIn2C2", "space_group": "P3m1", "property": "Bader charges", "method": {"name": "r²SCAN, with Bader's analysis of the density", "program": "our DFT code", "known_error": "In our tests on over 100 crystals, our DFT code's and VASP's mean charges of an element differed by 0.01 e in the median, and by about 0.3 e at most, in perchlorates, where our DFT code's match a calculation with all the electrons."}, "notes": ["Sites are numbered by element in the order of the structure's list, and are given only where an element's atoms differ by 0.05 e or more.", "A Bader charge is not an oxidation state: in a salt it's usually smaller, and in an alloy it also counts how the atoms share the space.", "Our own script averages the atoms' charges, and gives any maximum of the density on a bond between two like atoms of a non-metal or metalloid to those atoms.", "Electrons between the atoms, as in an electride, count as an atom's unless the density has a maximum there.", "The values leave out spin–orbit coupling."], "structure": {"cell": {"a": 3.274, "c": 14.627}, "sites": [["Hf", "1a", 0, 0, 0], ["Hf", "1a", 0, 0, 0.3413], ["Hf", "1b", "1/3", "2/3", 0.5092], ["Ti", "1b", "1/3", "2/3", 0.8426], ["In", "1a", 0, 0, 0.6806], ["In", "1b", "1/3", "2/3", 0.1707], ["C", "1c", "2/3", "1/3", 0.425], ["C", "1c", "2/3", "1/3", 0.9156]], "relaxed_in": "r²SCAN", "starting_structure": "a calculated one, made by putting other elements into a structure from the Materials Project or the Crystallography Open Database and relaxing it with the learned potential PET-OMat"}, "values": {"mean_charges_e": {"Hf": 1.6, "Ti": 1.5, "In": -0.89, "C": -2.26}, "charges_of_unlike_sites_e": {"C1": -2.29, "C2": -2.23}, "mean_basin_volumes_Å3": {"Hf": 14.1, "Ti": 10.6, "In": 27.3, "C": 14.1}}, "ground_state": {"method": "r²SCAN", "program": "our DFT code", "energy_above_hull_meV_per_atom": 16, "magnetic_order": "none"}, "run_times": {"this_property": ["Our DFT code, r²SCAN single point with Bader charges (8 atoms, 900 k-points): 53 s on 4 vCPUs (AMD EPYC)."]}}